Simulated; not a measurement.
{"formula": "Gd2Mo2O7", "space_group": "I4_1/a", "property": "vacancy", "of": {"defect": "Gd vacancy", "charge": 0}, "method": {"name": "r²SCAN+U (U = 2.7 eV on Mo) supercell, relaxed in a fixed cell", "program": "dft"}, "notes": ["Only the neutral defect was calculated, though in a crystal with a gap a charged one may cost less.", "The remaining notes are on the crystal's structure and ground state.", "The gap in r²SCAN+U may be too narrow, but a U on Mo or W can also open a gap in a crystal that is really a metal.", "r²SCAN+U can choose the wrong magnetic order, or give one to a crystal that really has none.", "With a U, an order of the d orbitals can distort a crystal far more than it really does."], "values": {"formation_energy_with_its_atom_put_in_its_element_eV": null, "element_as": null, "change_of_net_moment_muB": null}, "structure": {"origin_choice": 2, "cell": {"a": 7.346, "c": 10.361}, "sites": [["Gd", "8c", 0, 0, 0], ["Mo", "8d", 0, 0, 0.5], ["O", "4a", 0, 0.25, 0.125], ["O", "8e", 0, 0.25, 0.4153], ["O", "16f", 0.2086, 0.0366, 0.6328]], "relaxed_in": "r²SCAN+U (U = 2.7 eV on Mo)", "starting_structure": "a calculated one from the Materials Project"}, "ground_state": {"method": "r²SCAN+U", "program": "dft", "energy_above_hull_meV_per_atom": 0, "magnetic_order": "ferromagnetic"}, "notes_on_the_results": {"notes": ["Its energy isn't settled. It changes how the orbitals are filled over 5.2 Å away, so the supercell has left the crystal's state. In a supercell of 88 atoms that repeats every 10.4 Å, the calculation gave 7.64 eV for the vacancy, against ferromagnetic hcp Gd (space group P6_3/mmc). The cell's net moment changed by −10.00 μB. A lone vacancy's energy in this crystal may be very different, so nothing here counts as a value. A learned potential (PET-OMat) gave DFT its first guess. Two further starting structures for DFT had a new bond between two of the vacancy's anions. Those gave no clearly lower form.", "The remaining notes are on the crystal's structure and ground state.", "The crystal's relaxation began in space group Fd-3m with 22 atoms in the primitive cell, and didn't keep that symmetry."]}, "run_times": {"this_property": ["The learned potential PET-OMat, relaxations of a supercell with a vacancy (87 atoms, 1 defect position): 89 s on 16 vCPUs (AMD EPYC).", "r²SCAN+U relaxation in a fixed cell, 13 runs (16 k-points, spin-polarised): from 5.4 min (88 atoms, 8 steps) to 45 min (87 atoms, 16 steps) on 16 vCPUs (AMD EPYC), summing to 4.6 h.", "r²SCAN+U single point (22 atoms, 4×4×4 k-mesh, spin-polarised): 35 s on 4 vCPUs (AMD EPYC).", "r²SCAN+U single point, 3 runs (spin-polarised): from 13 s (22 atoms, 144 k-points) to 8.4 min (87 atoms, 36 k-points) on 16 vCPUs (AMD EPYC), summing to 12 min.", "Together these used 78 vCPU-hours.", "Its runs, timed or not, include those on the perfect crystal, but not any shared ones behind its element's energy."]}}